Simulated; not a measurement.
{"what": "The passage of one Zn atom through monolayer 1H-TaS₂ with one Ta vacancy.", "series": ["Metals through monolayer 1H-TaS₂ with one Ta vacancy (the metal changes)", "Zn through openings in monolayer 1H-TaS₂ (the opening changes)", "Zn through sheets with one metal vacancy (the sheet changes)"], "method": "Plane-wave PAW DFT in our DFT code, with a smooth cutoff about 360 eV, Gaussian smearing of 0.1 eV, a dipole correction and a search for lower electronic states at each minimum and top. Structures, and every value that names no other method, are from rev-vdW-DF2 on a shifted 2×2 k-mesh, at its own lattice constant. The values of r²SCAN+rVV10, RPBE are single points at those structures, and not their own minima or saddles. RPBE has no dispersion. In our tests r²SCAN+rVV10 made cells of this sheet magnetic with no guest, which is probably false and makes that method's values noisy. Each value under energies includes the change that rev-vdW-DF2 gave on a shifted 4×4 k-mesh. The periodic cell is neutral, with one guest, and the sheet free-standing, with no substrate, metal film or field. Energies are static, with no zero-point or thermal terms, and with collinear spin and no spin–orbit coupling.", "search": "The learned potential PET-MAD-S 1.6 proposed the structures: it dropped the atom on up to ten spots of each face (or of one, where they're alike) and put it at 16 random places in the sheet, all within 2.5 Å of the defect's middle, and relaxed 6 ways through, of which 1 had its minima relaxed in DFT. The minima and tops given here were then relaxed in rev-vdW-DF2, with every atom free and the cell fixed, the tops by a climbing elastic band. The atom was also dropped into the widest channel, and straight over the potential's best landing, in rev-vdW-DF2 itself. The path is the lowest over all those hops, which may be joined through copies by symmetry. Hops that looked far lower than the highest weren't climbed. No path was tried on which the atom stays behind in place of one of the sheet's, so a lower route may exist. The landings and the path were chosen on the coarser k-mesh. In choosing the deepest minimum, one more within 0.15 eV of the lowest was also compared on the finer one.", "lab_check": "The barriers are unchecked, as we found no measured one for a metal's passage through a known opening. Against related measurements, mostly on supported sheets or bulk crystals, r²SCAN+rVV10 missed two of our marks. Taking a top under the free atom's energy plus 0.3 eV as passable, it gave 4 of 5 reported outcomes (3 of them inferred with DFT's help), but not the only one that was blocked, Au at bilayer silica. For K on graphene it gave a binding 46% (0.46 eV) stronger, and a height just over 7% lower, than those on graphite, against marks of 25% and 7%. It met our marks on 6 bond lengths in graphene's holes (1.2% off on average; 4 are EXAFS fits of N-doped carbon powders) and on adatoms' sites and magnetism (5 of 6 right, but not Co's site).", "known_errors": "The search can miss a lower path or minimum. A second one, with other random starts and twice the effort, moved 5 of 58 random cases' barriers by over 0.1 eV: one down by 0.4 eV (53%), and four up by 8 to 14%. Another learned potential led DFT to a barrier over 0.1 eV lower in 2 of 27 (by 4 to 5%), and to such a deeper minimum in 1 of 28 (by 7% of its binding). Cells about twice as large moved 10 barriers by 0.05 eV on average (1.5% of their mean, but 45% of the smallest), and their binding energies by up to 7%, though the cases that depend most on the k-mesh weren't among them. In 4 cases VASP, on the same structures, differed by up to 0.02 eV in the barrier (at most 8%) and up to 0.13 eV in the binding energy (29% of that one).", "definitions": "A minimum counts if the guest has pulled none of the sheet's atoms from its place and lies within 3.3 Å of the defect's axis, or else only where no other was found. A landing is the lowest such one that an atom dropped from that side relaxed into, which can lie within the sheet, or at which the proposed paths stopped at over 2.1 Å from the middle on that side, if the way from there has the same top. A barrier is the path's top over that landing, so it leaves out the energy to get away again afterwards. The binding energy is the free atom's and the empty sheet's, less that of the deepest minimum that counts, which needn't lie on the path. A height is over the sheet's middle plane, as that lies about the atom. The solid metal is hcp Zn.", "empty_sheet": {"cell": "S32Ta15", "unstrained_lattice_constant_A": 3.325, "faces_are_alike": true, "widest_straight_channel_radius_to_the_nuclei_A": 1.86, "cell_moment_muB": {"rev-vdW-DF2": 0.0, "r²SCAN+rVV10": 0.96, "RPBE": 0.0}, "work_function_of_the_upper_face_eV": 5.86, "about": "This is the lowest form that was found from starts near the plain cut. One whose atoms have hopped to other sites could be lower.", "largest_move_as_the_opening_relaxed_A": 0.86}, "free_atom_moment_muB": {"rev-vdW-DF2": 0.0, "r²SCAN+rVV10": 0.0, "RPBE": 0.0}, "outcome": "A trap lies on the path, out of which the atom has to climb about 0.9 eV in rev-vdW-DF2, more than the barrier from above. In rev-vdW-DF2 the opening holds the atom 2.4 eV more tightly than the perfect sheet does, so getting away costs more than passing.", "energies": {"barrier_from_above_eV": {"rev-vdW-DF2": 0.16, "r²SCAN+rVV10": 0.19, "RPBE": 0.23}, "binding_energy_eV": {"rev-vdW-DF2": 3.15, "r²SCAN+rVV10": 3.92, "RPBE": 2.81}, "top_over_the_free_atom_eV": {"rev-vdW-DF2": -2.28, "r²SCAN+rVV10": -3.03, "RPBE": -1.79}, "top_over_the_deepest_minimum_eV": {"rev-vdW-DF2": 0.87, "r²SCAN+rVV10": 0.89, "RPBE": 1.02}, "deepest_minimum_over_the_solid_metal_eV": {"rev-vdW-DF2": -2.04}, "top_over_the_solid_metal_eV": {"rev-vdW-DF2": -1.18}, "deepest_minimum_over_an_adatom_on_the_perfect_sheet_eV": {"rev-vdW-DF2": -2.36, "r²SCAN+rVV10": -3.0, "RPBE": -2.55}, "top_over_an_adatom_on_the_perfect_sheet_eV": {"rev-vdW-DF2": -1.49, "r²SCAN+rVV10": -2.11, "RPBE": -1.53}}, "agreement": {"barrier_from_above": "The 3 functionals span 0.07 eV (44% of rev-vdW-DF2's value), and agree on the sign.", "binding_energy": "The 3 functionals span 1.11 eV (35% of rev-vdW-DF2's value), and agree on the sign.", "top_over_the_free_atom": "The 3 functionals span 1.24 eV (54% of rev-vdW-DF2's value), and agree on the sign."}, "landing_from_above": {"height_A": 1.53, "nearest_neighbours_A": {"S": [2.19, 2.19, 2.41]}, "guest_hirshfeld_moment_muB": 0.0, "guest_bader_charge_e": 0.77, "sheet_bonds_opened": ["S–S from 2.13 to 3.37 Å"], "largest_move_of_a_sheet_atom_A": 1.38, "cell_moment_muB": {"rev-vdW-DF2": 0.0, "r²SCAN+rVV10": 1.65, "RPBE": 0.0}, "work_function_of_the_upper_face_eV": 5.83}, "deepest_minimum": {"height_A": -1.42, "nearest_neighbours_A": {"S": [2.25, 2.26, 2.26]}, "guest_hirshfeld_moment_muB": 0.0, "guest_bader_charge_e": 0.8, "sheet_bonds_opened": ["S–S from 2.12 to 3.34 Å", "S–S from 2.13 to 3.35 Å"], "largest_move_of_a_sheet_atom_A": 1.26, "cell_moment_muB": {"rev-vdW-DF2": 0.0, "r²SCAN+rVV10": 1.2, "RPBE": 0.0}, "work_function_of_the_upper_face_eV": 6.06}, "top_of_the_path": {"height_A": -0.84, "nearest_neighbours_A": {"S": [2.26, 2.27, 2.35, 2.48], "Ta": [3.04]}, "guest_hirshfeld_moment_muB": 0.01, "guest_bader_charge_e": 0.78, "sheet_bonds_opened": ["S–S from 2.13 to 3.30 Å"], "largest_move_of_a_sheet_atom_A": 0.97, "cell_moment_muB": {"rev-vdW-DF2": 0.24, "r²SCAN+rVV10": 0.35, "RPBE": 0.14}, "work_function_of_the_upper_face_eV": 5.94, "energy_of_bending_the_sheet_alone_eV": 0.95}, "path": {"about": "From above to below, in rev-vdW-DF2, without the finer mesh. Energies count from the landing from above, and the images' include the smearing's entropy.", "steps": [{"minimum_eV": 0.0, "height_A": 1.53, "nearest_neighbours_A": {"S": [2.19, 2.19, 2.41]}}, {"hop": "climbed", "top_eV": 0.01, "images_height_A": [1.53, 1.34, 1.28, 1.06, 0.91], "images_eV": [0.0, 0.01, 0.01, -0.02, -0.03], "images_cell_moment_muB": [0, 0, 0, 0, 0]}, {"minimum_eV": -0.03, "height_A": 0.91, "nearest_neighbours_A": {"S": [2.24, 2.25, 2.35], "Ta": [2.97]}}, {"hop": "climbed", "top_eV": 0.14, "images_height_A": [0.91, 0.36, -0.07, -0.82, -0.84, -0.98, -1.42], "images_eV": [-0.03, 0.09, 0.13, -0.02, 0.13, -0.72, -0.72], "images_cell_moment_muB": [0, 0, 0, 0, 0, 0, 0], "its_dips_relaxed": [{"minimum_eV": -0.03, "height_A": -0.91, "nearest_neighbours_A": {"S": [2.24, 2.25, 2.35], "Ta": [2.97]}}]}, {"minimum_eV": -0.73, "height_A": -1.42, "nearest_neighbours_A": {"S": [2.25, 2.26, 2.26]}}, {"hop": "climbed", "top_eV": 0.14, "images_height_A": [-1.42, -1.23, -0.94, -0.84, -0.83, -0.88, -0.91], "images_eV": [-0.72, -0.71, -0.73, -0.48, 0.13, -0.01, -0.02], "images_cell_moment_muB": [0, 0, 0, 0, 0, 0, 0]}, {"minimum_eV": -0.03, "height_A": -0.91, "nearest_neighbours_A": {"S": [2.24, 2.25, 2.35], "Ta": [2.97]}}, {"hop": "a copy of another by symmetry", "top_eV": 0.01, "images_height_A": [-0.91, -1.06, -1.28, -1.34, -1.53], "images_eV": [-0.03, -0.02, 0.01, 0.01, 0.0], "images_cell_moment_muB": [0, 0, 0, 0, 0]}, {"minimum_eV": 0.0, "height_A": -1.53, "nearest_neighbours_A": {"S": [2.19, 2.19, 2.41]}}], "crosses_this_far_from_the_axis_A": 0.5}, "structures": {"about": "Cartesian positions in Å, from rev-vdW-DF2, of the guest and of 24 of the sheet's atoms about its way.", "cell": [[13.302, 0.0, 0.0], [-6.651, 11.52, 0.0], [0.0, 0.0, 17.0]], "empty": ["S 1.64 -0.95 1.35", "S 1.39 -0.86 -0.76", "Ta -1.85 3.03 -0.14", "S -0.05 1.65 0.78", "S 0.00 1.89 -1.33", "S -1.63 4.79 1.53", "S -1.68 4.91 -1.66", "Ta 1.71 -3.12 0.14", "Ta 3.54 0.04 0.10", "Ta 1.81 3.04 -0.10", "S 3.31 1.97 1.58", "S 3.36 1.88 -1.58", "S -4.95 -0.94 1.52", "S -5.04 -0.95 -1.57", "S -3.35 -3.88 1.56", "S -3.30 -3.82 -1.52", "Ta -3.27 -0.07 -0.10", "S -1.78 -1.04 1.64", "S -1.80 -1.02 -1.65", "S -3.28 1.90 1.48", "S -3.36 1.91 -1.67", "Ta -1.69 -2.81 0.10", "S -0.03 -3.86 1.66", "S 0.01 -3.79 -1.48"], "landing_from_above": ["Zn -0.47 0.27 1.61", "S 1.49 -0.86 0.80", "S 1.61 -0.93 -1.31", "Ta -1.55 2.94 0.09", "S 0.04 2.38 1.95", "S 0.02 1.88 -1.38", "S -1.71 4.91 1.58", "S -1.67 4.78 -1.52", "Ta 1.67 -3.14 -0.15", "Ta 3.55 0.13 -0.15", "Ta 1.60 2.95 0.02", "S 3.32 1.90 1.52", "S 3.30 2.00 -1.64", "S -5.10 -0.97 1.57", "S -4.97 -0.94 -1.52", "S -3.34 -3.91 1.59", "S -3.32 -3.86 -1.57", "Ta -3.31 -0.13 0.09", "S -2.03 -1.23 1.95", "S -1.62 -0.96 -1.39", "S -3.28 1.89 1.60", "S -3.23 1.87 -1.44", "Ta -1.75 -2.86 0.02", "S 0.01 -3.82 1.52", "S -0.08 -3.86 -1.64"], "deepest_minimum": ["Zn 0.02 -0.03 -1.50", "S 1.65 -0.95 1.48", "S 1.95 -1.13 -1.85", "Ta -1.56 2.89 0.06", "S 0.00 1.95 1.57", "S 0.00 2.22 -1.77", "S -1.69 4.82 1.59", "S -1.68 4.82 -1.53", "Ta 1.72 -2.81 -0.01", "Ta 3.30 -0.09 0.00", "Ta 1.58 2.90 0.03", "S 3.30 1.89 1.54", "S 3.29 1.90 -1.51", "S -5.01 -0.94 1.59", "S -5.02 -0.95 -1.54", "S -3.31 -3.86 1.59", "S -3.34 -3.89 -1.55", "Ta -3.28 -0.09 0.04", "S -1.67 -0.96 1.53", "S -1.94 -1.12 -1.80", "S -3.31 1.91 1.56", "S -3.29 1.90 -1.48", "Ta -1.72 -2.82 0.01", "S 0.01 -3.79 1.52", "S 0.00 -3.81 -1.53"], "top_of_the_path": ["Zn -0.48 0.02 -0.98", "S 1.64 -0.91 1.20", "S 1.65 -0.96 -1.19", "Ta -1.59 2.91 0.04", "S 0.02 2.03 1.67", "S 0.03 2.13 -1.63", "S -1.68 4.80 1.60", "S -1.67 4.82 -1.50", "Ta 1.72 -3.09 0.05", "Ta 3.54 0.09 0.17", "Ta 1.63 2.91 0.19", "S 3.36 1.97 1.72", "S 3.29 1.92 -1.42", "S -4.93 -0.96 1.49", "S -5.14 -1.01 -1.62", "S -3.27 -3.75 1.50", "S -3.42 -3.94 -1.65", "Ta -3.42 0.00 -0.21", "S -1.55 -0.84 1.09", "S -2.07 -1.20 -2.03", "S -3.28 1.84 1.48", "S -3.29 1.98 -1.61", "Ta -1.72 -2.92 -0.23", "S -0.08 -3.78 1.50", "S 0.05 -3.87 -1.63"]}, "run_times": ["relaxation with rev-vdW-DF2 in our DFT code (3 atoms): 9 s on 8 vCPUs (AMD EPYC).", "starting structures, relaxed by the learned potential PET-MAD-S 1.6 (47 atoms): 48 s on 4 vCPUs (AMD EPYC).", "rev-vdW-DF2 relaxations in our DFT code, with searches for lower electronic states, 30 runs (47 to 48 atoms): 83 to 495 s each on 16 vCPUs (AMD EPYC, Intel Xeon).", "a search for resting places and paths, by the learned potential PET-MAD-S 1.6 (48 atoms): 256 s on 8 vCPUs (Intel Xeon).", "rev-vdW-DF2 climbing elastic band in our DFT code, with a search for lower electronic states at its top, 3 runs (48 atoms): 272 to 297 s each on 16 vCPUs (AMD EPYC, Intel Xeon).", "single points in our DFT code, with searches for lower electronic states, by rev-vdW-DF2, r²SCAN+rVV10, RPBE, 6 runs (1 to 48 atoms): 28 to 2,911 s each on 16 vCPUs (AMD EPYC, Intel Xeon).", "single points in our DFT code, with searches for lower electronic states, by rev-vdW-DF2 (47 atoms): 77 s on 16 vCPUs (AMD EPYC).", "rev-vdW-DF2 relaxation of the solid metal in our DFT code (2 atoms): 35 s on 8 vCPUs (Intel Xeon)."]}